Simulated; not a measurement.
{"formula": "Fe2(C2O4)(HPO4)2·4H2O", "space_group": "P2_1/c", "property": "refractive index and optical absorption", "method": {"name": "r²SCAN+U+rVV10 by independent particles, moved to HSE06's gap, without excitons, local fields, phonons or spin–orbit coupling", "program": "dft", "known_error": "We have no test on magnets, and in our tests on 54 other crystals with direct gaps over 1.2 eV, it missed the refractive index measured below the gap by 3% on average."}, "notes": ["In a magnet one shift for all transitions is crude, and those within an ion's own shell, which colour many such crystals, are missing.", "The onsets share the error of HSE06's gap. In our tests on 44 magnetic insulators of 3d metals, HSE06 missed the measured gap, mostly an edge of absorption, by 0.7 eV on average, and was usually too wide.", "Coordinates of k are in the reciprocal axes of the conventional cell.", "The remaining notes are on the crystal's structure and ground state.", "In our tests on oxides, the gap in r²SCAN with a U missed measured ones by 0.5 eV on average, and was about as often too wide as too narrow.", "r²SCAN+U+rVV10 can choose the wrong magnetic order, or give one to a crystal that really has none."], "values": {"refractive_index_at_long_wavelengths": 1.67, "electronic_permittivity": 2.78, "refractive_index_at_589_nm": 1.7, "refractive_index_at_589_nm_by_polarisation": {"along b": 1.67, "at 22° from c": 1.68, "at 43° from a": 1.75}, "birefringence_at_long_wavelengths": 0.066, "birefringence_at_589_nm": 0.078, "abbe_number": 27, "onset_of_direct_absorption_at_1_per_μm_eV": 4.05, "onset_above_band_gap_eV": 0.01, "onset_of_direct_absorption_at_10_per_μm_eV": 4.15, "direct_absorption_at_589_nm_per_μm": 0, "efficiency_of_an_ideal_solar_cell_0.5_μm_thick_by_direct_absorption_percent": 0.0}, "structure": {"cell": {"a": 8.035, "b": 6.553, "c": 12.183, "beta": 110.7}, "sites": [["Fe", "4e", 0.1768, 0.1847, 0.4046], ["H", "4e", 0.1019, 0.5703, 0.3491], ["H", "4e", 0.1711, 0.5436, 0.4901], ["H", "4e", 0.2537, 0.4962, 0.6793], ["H", "4e", 0.3489, 0.6962, 0.1819], ["H", "4e", 0.4227, 0.52, 0.6502], ["C", "4e", 0.4571, 0.6024, 0.9741], ["P", "4e", 0.1909, 0.0739, 0.674], ["O", "4e", 0.0552, 0.5748, 0.1918], ["O", "4e", 0.1041, 0.0196, 0.9135], ["O", "4e", 0.1326, 0.1538, 0.5498], ["O", "4e", 0.2284, 0.2473, 0.2601], ["O", "4e", 0.2935, 0.599, 0.9146], ["O", "4e", 0.3059, 0.9188, 0.1338], ["O", "4e", 0.3715, 0.5478, 0.2054], ["O", "4e", 0.4434, 0.2447, 0.0042]], "relaxed_in": "r²SCAN+U+rVV10 (U = 2.5 eV on Fe)", "starting_structure": "a measured one from the Crystallography Open Database"}, "ground_state": {"method": "r²SCAN+U+rVV10", "program": "dft", "energy_above_hull_meV_per_atom": 23, "magnetic_order": "antiferromagnetic"}, "notes_on_the_results": {"notes": ["Every transition is moved up by 1.11 eV, which makes the least direct gap 4.05 eV, as in HSE06. That is also its band gap, to within 0.02 eV.", "The transition across r²SCAN+U+rVV10's least direct gap, at a point near k = (0.5, 0.42, −0.5), is weak: its Kane energy 2|p|²/m is 0.06 eV, as a mean over polarisations. Several states lie at each end, and the Kane energy is summed over those at one end. No transition at that point up to 3.0 eV higher has a mean Kane energy of 1 eV.", "The polarisations' onsets lie close together: their spread, from where one reaches 1 per μm to where all do, is 0.08 eV.", "Up to 11 eV, the mean ε₂, smoothed by 0.1 eV, has 5 peaks, of which the lowest in energy and the most prominent are 1.4 at 5.0 eV, 1.7 at 5.4 eV, 1.6 at 6.9 eV and 2.0 at 10.4 eV."]}, "run_times": {"this_property": ["HSE06 single point with band energies (64 atoms, 12 k-points, bands at 7 k-points, spin-polarised): 89 s on 32 vCPUs (AMD EPYC).", "r²SCAN+U+rVV10 single point with independent-particle optics (64 atoms, 72 k-points, 36-point k-mesh for the optics, 325 bands, k·p interpolation between the k-points, spin-polarised): 4.5 min on 16 vCPUs (AMD EPYC).", "r²SCAN+U+rVV10 single point with independent-particle optics (64 atoms, 72 k-points, 1 k-point for the optics, 108 empty bands, spin-polarised): 4.1 min on 16 vCPUs (AMD EPYC).", "Together these used 3.1 vCPU-hours."]}}